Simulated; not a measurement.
{"formula": "Rb2TlBiO4", "space_group": "I-4", "property": "spin–orbit splittings at the band edges", "method": {"name": "r²SCAN with spin–orbit coupling", "program": "dft", "known_error": "In our tests on 11 semiconductors with no atom heavier than tellurium, r²SCAN's split-off energies were typically 5% under the measured ones (in Carrier and Wei, arXiv:cond-mat/0403409), while its gaps are usually too narrow, and its spin splittings have had only one test against measurement (Sakano et al., arXiv:1205.3005)."}, "notes": ["The bands, and so the gap, were made self-consistent with spin–orbit coupling, with no atom moved.", "Coordinates of k are in the reciprocal axes of the conventional cell.", "The remaining notes are on the crystal's structure and ground state.", "The gap in r²SCAN is typically 20 to 30% too narrow, by our tests.", "With spin–orbit coupling a gap in r²SCAN is usually too narrow, so it needn't be nearer the real one than the gap without."], "structure": {"cell": {"a": 6.407, "c": 8.413}, "sites": [["Rb", "2a", 0, 0, 0], ["Rb", "2c", 0, 0.5, 0.25], ["Tl", "2b", 0, 0, 0.5], ["Bi", "2d", 0, 0.5, 0.75], ["O", "8g", 0.1649, 0.2491, 0.6218]], "relaxed_in": "r²SCAN", "starting_structure": "a calculated one from the Alexandria database"}, "values": {"r²SCAN_gap_without_the_coupling_eV": 1.22, "r²SCAN_gap_with_the_coupling_eV": 1.01, "valence_top_at": "zone-boundary point k = (0, 0, 1)", "conduction_bottom_at": "zone-boundary point k = (0.5, 0.5, 0.5)", "valence_spin_splitting_meV": 0, "valence_spin_splitting_coefficient_α_eV_Å": 0.08, "conduction_spin_splitting_meV": 290}, "ground_state": {"method": "r²SCAN", "program": "dft", "energy_above_hull_meV_per_atom": 99, "magnetic_order": "none"}, "notes_on_the_results": {"notes": ["Without the coupling, neither edge is a threefold level that lies clear of the other bands, so no split-off energy is given.", "Spins at the valence edge: the band's two branches lie within 1 meV of each other. Near the zone-boundary point k = (0, 0, 1) they part by 2αk, with a linear coefficient α of 0.08 eV Å across [0 0 1] and next to nothing along it. The spins turn the opposite way to k as k goes round the point, in Dresselhaus's pattern. Their component along any one axis makes up at most 50% of their squared length, with each direction of k weighted by its splitting squared. Rashba's pattern makes up 0% of the spins' squared length, with the same weights.", "Spins at the conduction edge: the band's two branches lie 289 meV apart, with their spins along [0 0 1]. The edge is a valley away from the k-points at which time reversal makes them meet, so it has no linear coefficient. Of such points the band comes nearest to the edge at the zone-boundary point k = (0.5, 0.5, 0), 225 meV higher, near which its branches part by 2αk, with α of 0.64 eV Å along [0 0 1], 0.55 roughly along [1 −2 0], and next to nothing at right angles to both."]}, "run_times": {"this_property": ["r²SCAN+SOC single point with band energies (8 atoms, 4×4×4 k-mesh, with a search for the band edges over many further k-points): 13 s on 16 vCPUs (Intel Xeon)."]}}